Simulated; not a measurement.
{"formula": "Rb2Ag2ZrS4", "space_group": "C222", "property": "Bader charges", "method": {"name": "r²SCAN+rVV10, with Bader's analysis of the density", "program": "our DFT code", "known_error": "In our tests on over 100 crystals, our DFT code's and VASP's mean charges of an element differed by 0.01 e in the median, and by about 0.3 e at most, in perchlorates, where our DFT code's match a calculation with all the electrons."}, "notes": ["A Bader charge is not an oxidation state: in a salt it's usually smaller, and in an alloy it also counts how the atoms share the space.", "Our own script averages the atoms' charges, and gives any maximum of the density on a bond between two like atoms of a non-metal or metalloid to those atoms.", "The remaining notes are on the crystal's structure and ground state.", "r²SCAN+rVV10 puts Cu's and Ag's filled d levels too high, so such a compound's gap is typically 0.6 to 1.1 eV too narrow, and can close."], "values": {"mean_charges_e": {"Rb": 0.83, "Ag": 0.28, "Zr": 1.96, "S": -1.05}, "mean_basin_volumes_Å3": {"Rb": 28.3, "Ag": 22.2, "Zr": 13.8, "S": 31.9}}, "structure": {"cell": {"a": 6.033, "b": 13.347, "c": 6.016}, "sites": [["Rb", "4k", 0.25, 0.25, 0.2696], ["Ag", "2a", 0, 0, 0], ["Ag", "2c", 0.5, 0, 0.5], ["Zr", "2b", 0, 0.5, 0], ["S", "8l", 0.2298, 0.3924, 0.7709]], "relaxed_in": "r²SCAN+rVV10", "starting_structure": "a calculated one, made by putting other elements into a structure from the Materials Project or the Crystallography Open Database and relaxing it with the learned potential PET-OMat"}, "ground_state": {"method": "r²SCAN+rVV10", "program": "our DFT code", "energy_above_hull_meV_per_atom": 17, "magnetic_order": "none"}, "run_times": {"this_property": ["Our DFT code, r²SCAN+rVV10 single point with Bader charges (9 atoms, 144 k-points): 22 s on 4 vCPUs (AMD EPYC)."]}}